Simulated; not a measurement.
{"formula": "Ti(SeO3)2", "space_group": "P2_1/c", "property": "point defect", "of": {"defect": "V on Ti's site"}, "method": {"name": "HSE06 supercell at one k-point, with the atoms held where r²SCAN left them after a search in PBEsol, and corrected for its size", "program": "VASP 6.6.1, with our DFT code for the band gap and the permittivities, and pydefect 0.10.1 for the correction", "known_error": "Twelve levels of V to Ni in five semiconductors, none an oxide or halide, lay 0.2 eV too near the valence band on average and up to 0.75."}, "notes": ["Charges from +1 to −3 were calculated, in a supercell of 54 atoms whose images lie 9.6 Å apart. There, at one mean-value k-point, away from Γ, VASP relaxed 24 defect structures with PBEsol, and then, with r²SCAN, the best at each charge that the defect held. A relaxation stops, often at its first step in the second functional, once it is predicted to gain under 4 meV more in the first or 8 meV in the second, and that gain is counted. One that runs out of steps may have up to 50 meV left. The size correction (after Kumagai and Oba) uses a static permittivity of 20 to 33 by axis.", "Where V has a partly filled d or f shell, its levels are less sure, since its structures and spins are r²SCAN's, and a hybrid too can misplace such a shell.", "Only the nearest neighbours are listed, so longer bonds may be left out.", "In such a compound of Ti, HSE06's gap may be too wide as well as too narrow, and the levels' depths err with it.", "The remaining notes are on the crystal's structure and ground state.", "The gap in r²SCAN is typically 20 to 30% too narrow, by our tests."], "values": {"host_band_gap_eV": 4.03, "stable_charges": [1, 0, -1], "transition_levels": [{"charges": "+1/0", "above_valence_band_eV": 1.35, "below_conduction_band_eV": 2.68}, {"charges": "0/-1", "above_valence_band_eV": 2.48, "below_conduction_band_eV": 1.55}]}, "structure": {"cell": {"a": 4.772, "b": 8.333, "c": 6.846, "beta": 110.92}, "sites": [["Ti", "2a", 0, 0, 0], ["Se", "4e", 0.3655, 0.1419, 0.6786], ["O", "4e", 0.1003, 0.053, 0.7526], ["O", "4e", 0.26, 0.1615, 0.1715], ["O", "4e", 0.3342, 0.6538, 0.5931]], "relaxed_in": "r²SCAN", "starting_structure": "a measured one from the Crystallography Open Database"}, "ground_state": {"method": "r²SCAN", "program": "our DFT code", "energy_above_hull_meV_per_atom": 0, "magnetic_order": "none"}, "notes_on_the_results": {"notes": ["VASP then ran HSE06 on three of the defect's structures and on the perfect cell, with the atoms held. Those are the states that were stable in r²SCAN or might become so, and the hybrid hasn't tested any other charge. The valence-band top is the perfect cell's highest level, moved by r²SCAN's step from its k-point to the true top, and the gap of 4.0 eV is HSE06's by our DFT code.", "As the Fermi level rises through the gap, the defect's charge goes from +1 to 0, then −1. (+1/0) lies 1.35 eV above the valence-band top and 2.68 eV below the conduction-band bottom. (0/−1) lies 2.48 eV above the valence-band top and 1.55 eV below the conduction-band bottom.", "Counting from the valence-band top, the study from r²SCAN's energies, in the same gap, has (+1/0) at 1.94 eV; (0/−1) at 2.81 eV.", "At a charge of +1, it has 6 O at 1.84 to 1.90 Å, where Ti had 6 O at 1.92 to 1.97 Å. At a charge of 0, with one unpaired electron and 90% of the atoms' spin on one V, it has 6 O at 1.91 to 1.95 Å, where Ti had 6 O at 1.92 to 1.97 Å. At a charge of −1, with two unpaired electrons and 95% of the atoms' spin on one V, it has 6 O at 1.98 to 2.02 Å, where Ti had 6 O at 1.92 to 1.97 Å."]}, "run_times": {"this_property": ["Our DFT code, r²SCAN single point (18 atoms, 40 k-points): 12 s on 4 vCPUs (AMD EPYC).", "Our DFT code, HSE06 single point with band energies (18 atoms, 40 k-points, bands at 5 k-points): 81 s on 16 vCPUs (AMD EPYC).", "Our DFT code, r²SCAN single point with band energies (18 atoms, 90 k-points, bands at 4 k-points): 23 s on 4 vCPUs (Intel Xeon).", "Our DFT code, r²SCAN DFPT Γ-point phonons, permittivity and Born charges with their ground state (18 atoms, 60 k-points, further k-points of its own for the field's response): 32 s on 16 vCPUs (AMD EPYC).", "pydefect, finite-size charge corrections, 26 runs: 2 to 4 s each on 4 vCPUs, summing to 58 s.", "Its runs, timed or not, include those on the perfect crystal, and the semilocal search for the defect's structures."]}}